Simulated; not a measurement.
{"formula": "Ir2TiAl", "space_group": "I4/mmm", "property": "optical response and colour of a metal", "method": {"name": "r²SCAN", "program": "dft", "known_error": "In our tests on 21 metals, its reflectance near 633 nm missed the measured one by 4 percentage points in the median, but by 19 to 28 in copper, TiN and AuAl₂, and in an earlier test by 38 in VN."}, "notes": ["The spectrum is that of independent particles, without local fields or spin–orbit coupling. The free electrons' damping isn't calculated, but taken as 0.1 eV. The transitions between bands are smeared by 0.1 eV, and their lifetimes, which would smooth peaks and dips, are left out.", "A reflectance is a flat surface's at normal incidence, and the colour is that of its mirror reflection in daylight. They and ε are means over polarisations. The film is free-standing and has that mean ε, and the sunlight is AM1.5G. The sphere is far smaller than the wavelength, and a value for a range is a mean over photon energy. The dip is the lowest clear local minimum from 390 to 750 nm, and its place is only rough.", "The lowest plasmon is taken as the first energy at which ε₁ rises through zero with an ε₂ under 2, or under 5 if that zero is sharp. The strongest peak of energy loss can lie far higher. Over 8 eV ε₁ often grazes zero, so the plasmon can be many eV wide, and another zero could have counted. Its energy hasn't been tested against measurement."], "caution": "Some of these results are doubtful; see the notes after them.", "structure": {"cell": {"a": 4.109, "c": 6.745}, "sites": [["Ir", "4d", 0, 0.5, 0.25], ["Ti", "2a", 0, 0, 0], ["Al", "2b", 0, 0, 0.5]], "relaxed_in": "r²SCAN", "starting_structure": "a calculated one from the Open Quantum Materials Database"}, "values": {"unscreened_plasma_energy_of_free_electrons_eV": 4.87, "least_unscreened_plasma_energy_over_polarisations_eV": 1.29, "polarisation_of_plasmon_and_onset": "along c", "lowest_plasmon_eV": 20.38, "interband_onset_eV": 1.15, "reflectance_percent": {"450 nm": 55, "550 nm": 49, "633 nm": 46, "650 nm": 46}, "permittivity_at_633_nm": {"ε1": 21, "ε2": 16}, "dip_in_reflectance": {"wavelength_nm": 650, "reflectance_percent": 46}, "interband_ε2": {"0.5 eV": 0.29, "0.75 eV": 1.3, "1 eV": 3.3, "1.25 eV": 5.6, "1.5 eV": 9.3, "2 eV": 16, "3 eV": 27, "5 eV": 12}, "colour_CIELAB": {"L*": 76, "a*": -1, "b*": -6, "C*": 6}, "sunlight_absorbed_by_an_opaque_piece_percent": 44, "daylight_through_a_10_nm_film_percent": 18, "width_of_hyperbolic_range_eV": 1.28, "absorption_of_a_small_sphere_in_water_um2_per_um3": {"400 to 700 nm": 7.6, "700 to 1350 nm": 3.8}, "mean_interband_ε2_from_800_to_2500_nm": 3.9}, "ground_state": {"method": "r²SCAN", "program": "dft", "energy_above_hull_meV_per_atom": 0, "magnetic_order": "none"}, "notes_on_the_results": {"notes": ["The free electrons' plasma energy is 4.87 eV (1.3 across c and 8.2 along c). The plasmon is given for light polarised along c, where the crystal conducts best. That polarisation's ε₁ first rises through zero at 1.81 eV, but with an ε₂ of 7.2 that is too damped to count as a plasmon. The lowest zero that is sharp, or has little loss, is the plasmon at 20.38 eV.", "Up to 8 eV, the mean ε₂ of the transitions between bands has a local peak of 32 at 2.6 eV. For light polarised along c, the ε₂ of the transitions between bands first reaches 1 at 1.15 eV. A clear window, in which it stays under 1 just above the plasmon, is looked for only where the plasmon lies under 5 eV.", "At 633 nm, by axis, ε is 30 + 20i across c and 3.1 + 8.3i along c. Depending on the polarisation, it reflects 53% across c and 34% along c, a contrast of 19 points.", "Between 0.5 and 5 eV, a small sphere of it in water absorbs with its most prominent peak at 1.69 eV, where its cross-section for each volume is 10 μm² per μm³ and ε is −3.2 + 6.7i for the polarisation that absorbs most. By 5 eV that cross-section has risen further, to 44. The sphere's plasmon needs ε₁ near −3.5 and a small ε₂.", "From 0.3 eV, the lowest energy that is looked at, to 1.58 eV the crystal is hyperbolic: ε₁ is negative for one polarisation and positive for another, and in both larger in size than ε₂. The loss matters least at 0.93 eV, where ε is 30 + 3.8i across c and −60 + 8.9i along c. Its upper end is set by the negative ε₁, and just beyond it ε is −6.1 + 6.3i along c.", "Its free electrons move almost only along one direction. Such a metal often opens a gap by a Peierls distortion, which needs a larger cell or less symmetry than the relaxation allows."]}, "run_times": {"this_property": ["r²SCAN single point with independent-particle optics (4 atoms, 1,024 k-points, 34 empty bands, k·p interpolation between the k-points): 3.0 min on 4 vCPUs (AMD EPYC)."]}}